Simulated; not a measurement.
{"formula": "In2Sn3Bi2", "space_group": "Pnnm", "property": "Mössbauer parameters", "of": {"nucleus": "119Sn"}, "method": {"name": "r²SCAN+rVV10", "program": "dft", "known_error": "In our tests its isomer shifts missed 27 measured ones by 0.12 mm/s on average, and its splittings were typically a quarter off, and too large for tin(II)."}, "notes": ["The parameters are for atoms at rest. Velocities are for the γ ray of 23.87 keV. The splitting has the sign of eQVzz, for the excited level's tabulated quadrupole moment Q of −132 mb (Stone, IAEA, INDC(NDS)-0833, 2021). A site's number counts its element's sites in the structure's order.", "The isomer shift is against CaSnO₃ or SnO₂, from the density at the nucleus by a straight line that is fitted to the measured shifts of 27 sites. How well it ranks similar crystals hasn't been tested.", "Spin–orbit coupling is left out, which can move the gradients at and beside In, Sn and Bi. In our tests it moved some heavy elements' by next to nothing, and Bi's in Bi₂Se₃ by over half.", "Where the asymmetry is near 1, the signs and Vzz's axis say little."], "values": {"sites": {"Sn1": {"isomer_shift_mm_per_s": 2.61, "quadrupole_splitting_mm_per_s": 0.7, "Vzz_1e21_V_per_m2": 7.37, "asymmetry": 0.98}, "Sn2": {"isomer_shift_mm_per_s": 2.61, "quadrupole_splitting_mm_per_s": 0.36, "Vzz_1e21_V_per_m2": -4.34, "asymmetry": 0.02, "Vzz_axis": "along its bonds to In and Sn"}}, "mean_isomer_shift_mm_per_s": 2.61}, "structure": {"cell": {"a": 6.618, "b": 10.668, "c": 5.667}, "sites": [["In", "4g", 0.1807, 0.2711, 0], ["Sn", "2a", 0, 0, 0], ["Sn", "4g", 0.4115, 0.8629, 0], ["Bi", "4g", 0.2836, 0.578, 0]], "relaxed_in": "r²SCAN+rVV10", "starting_structure": "a calculated one from the Alexandria database"}, "ground_state": {"method": "r²SCAN+rVV10", "program": "dft", "energy_above_hull_meV_per_atom": 138, "magnetic_order": "none"}, "notes_on_the_results": {"notes": ["At Sn1 the asymmetry is so near 1 that the quadrupole splitting and Vzz have no sign.", "At Sn2, a coarser mesh of k-points changes the quadrupole splitting by 0.02 mm/s.", "By Löwdin's projections, Sn1's valence shell holds 1.58 s and 2.42 p electrons, of which the p orbital along the axis of Vzz holds 0.87 electrons, and the two across it 0.77 each on average; Sn2's valence shell holds 1.54 s and 2.47 p electrons, of which the p orbital along the axis of Vzz holds 0.86 electrons, and the two across it 0.81 each on average. These counts move charge from anions to cations, so they compare only between sites with like neighbours, and to about 0.03 electron. In our tests an imbalance of under 0.2 electron followed the gradient poorly. In a few test crystals an s electron was worth about +3.6 mm/s of shift, and a p electron −0.4.", "The remaining notes are on the crystal's structure and ground state.", "The crystal's relaxation began in space group P2_1/c with 14 atoms in the primitive cell, and ended within 0.03 Å of the higher symmetry of space group Pnnm."]}, "run_times": {"this_property": ["r²SCAN+rVV10 single point with electric field gradients, 2 runs (14 atoms): 19 s (240 k-points) and 31 s (448 k-points) on 16 vCPUs (AMD EPYC).", "r²SCAN+rVV10 single point (14 atoms, 240 k-points): 28 s on 16 vCPUs (AMD EPYC).", "Together these used 21 vCPU-minutes."]}}